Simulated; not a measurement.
{"formula": "AlIrBr6", "space_group": "C2", "property": "lattice thermal conductivity", "of": {"temperature_K": 600}, "method": {"name": "the phonons' Boltzmann equation with three-phonon, four-phonon and isotope scattering, and wave-like tunnelling between branches, on forces from r²SCAN+rVV10", "program": "The DFT code, phono3py 4.13 and FourPhonon 1.3, with our own scripts for the force constants", "known_error": "In our test of r²SCAN+rVV10 near 300 K on 14 crystals of layers or chains, and none of molecules, it was typically a factor of 1.4 from the measured value, and mostly too high."}, "notes": ["The crystal is taken as perfectly ordered, and any mixing of its elements on one kind of site, as in a solid solution, would usually lower the conductivity, and greatly if their masses differ widely.", "The conductivity is a mean over directions, for the perfect lattice as it is at 0 K, whether or not that survives to this temperature.", "The force constants were fitted to the forces in 178 randomly displaced supercells, with Born charges found by perturbation theory with r²SCAN.", "Across weak bonds the value is the least sure: in three layered crystals, other random supercells moved it by 11 to 24%, and the ratio of the best direction to the worst by up to 37%.", "The strongest bonds set the cubic forces' share, which says little of a loosely held atom.", "The carriers' medians are weighted by the heat that each mode carries, and that of the free path needn't be the product of the other two. These medians follow whichever modes still carry the heat, so more scattering can raise them.", "The carriers' speed along a direction is only its part that way, and the figures that name no direction are of the mean.", "Branches are counted from the lowest at each wavevector.", "The phonons' mesh has 1,210 wavevectors, and a listed mode's share of the heat is that of all its equivalent wavevectors together. The modes nearest Γ also stand for the longer waves that the mesh misses, so their shares, and those of the lowest frequencies, depend on the mesh.", "Tunnelling between branches is in the conductivity, and is left out of the shares of the heat and of the medians.", "An element's sites are numbered in the order in which the structure lists them.", "Wavevectors q are in the reciprocal axes of the conventional cell.", "The values leave out spin–orbit coupling.", "The remaining notes are on the crystal's structure and ground state.", "In our tests on compounds of Rh, Ir, Pd, Pt or Au with oxygen or a halogen, the gap in r²SCAN+rVV10 was typically 30 to 50% narrower than HSE06's, which may itself be too wide."], "values": {"conductivity_W_per_m_K": 2.2, "conductivity_by_axis_W_per_m_K": {"a": 3.1, "b": 2.9, "c": 0.75}, "principal_conductivities_W_per_m_K": [0.47, 2.9, 3.1], "isotopically_pure_conductivity_W_per_m_K": 2.2, "conductivity_in_100_nm_grains_W_per_m_K": 1.6, "conductivity_by_axis_within_one_100_nm_grain_W_per_m_K": {"a": 2.3, "b": 2.2, "c": 0.57}, "frequency_below_which_heat_is_carried_in_100_nm_grains_cm-1": {"50%": 42, "90%": 99}, "percent_of_heat_by_the_lowest_three_branches_in_100_nm_grains": 82, "lattice_thermal_diffusivity_mm2_per_s": 1.4, "isochoric_heat_capacity_MJ_per_m3_K": 1.54, "heat_carriers": {"median_free_path_nm": 21, "median_speed_km_per_s": 1.8, "median_lifetime_ps": 10, "percent_of_heat_capacity_that_carries_half_the_heat": 1.9}, "heat_carriers_along_the_best_direction": {"median_speed_km_per_s": 1.6, "median_lifetime_ps": 10, "percent_of_heat_capacity_that_carries_half_the_heat": 1.2}, "heat_carriers_along_the_worst_direction": {"median_speed_km_per_s": 1.1, "median_lifetime_ps": 15, "percent_of_heat_capacity_that_carries_half_the_heat": 0.31}, "frequency_below_which_heat_is_carried_cm-1": {"50%": 37, "90%": 80}, "percent_of_heat_by_frequency_cm-1": {"0 to 20": 16, "20 to 40": 39, "40 to 60": 22, "60 to 80": 13, "80 to 100": 2, "100 to 120": 4, "over 120": 3}, "percent_of_heat_by_branch": {"1": 19, "2": 28, "3": 39, "4": 4, "5": 1, "6": 1, "7 to 24": 8}, "modes_that_carry_the_most_heat": [{"branch": 3, "at": "q = (0, 1/5, 0)", "equivalent_wavevectors": 2, "frequency_cm-1": 22, "speed_km_per_s": 3.5, "lifetime_ps": 46, "percent_of_heat": 2.1}, {"branch": 3, "at": "q = (0, 1/5, 1/11)", "equivalent_wavevectors": 4, "frequency_cm-1": 23, "speed_km_per_s": 3.4, "lifetime_ps": 30, "percent_of_heat": 1.9}, {"branch": 3, "at": "q = (1/11, 0, 0)", "equivalent_wavevectors": 2, "frequency_cm-1": 17, "speed_km_per_s": 3.5, "lifetime_ps": 53, "percent_of_heat": 1.7}, {"branch": 3, "at": "q = (1/11, 0, −1/11)", "equivalent_wavevectors": 2, "frequency_cm-1": 18, "speed_km_per_s": 3.4, "lifetime_ps": 50, "percent_of_heat": 1.6}, {"branch": 3, "at": "q = (1/11, 1/5, −1/11)", "equivalent_wavevectors": 4, "frequency_cm-1": 28, "speed_km_per_s": 3.3, "lifetime_ps": 24, "percent_of_heat": 1.4}, {"branch": 3, "at": "q = (1/11, 1/5, 0)", "equivalent_wavevectors": 4, "frequency_cm-1": 27, "speed_km_per_s": 3.4, "lifetime_ps": 21, "percent_of_heat": 1.3}, {"branch": 2, "at": "q = (1/11, 0, 0)", "equivalent_wavevectors": 2, "frequency_cm-1": 10, "speed_km_per_s": 2.1, "lifetime_ps": 100, "percent_of_heat": 1.3}, {"branch": 2, "at": "q = (0, 1/5, 0)", "equivalent_wavevectors": 2, "frequency_cm-1": 13, "speed_km_per_s": 2.1, "lifetime_ps": 67, "percent_of_heat": 1.1}], "heat_capacity_weighted_anharmonic_linewidth_percent_of_frequency": 2.6, "that_linewidth_without_four_phonon_scattering_percent": 1.4, "cubic_forces_at_classical_thermal_displacements_percent_of_harmonic": 22, "four_phonon_percent_of_heat_carrying_phonons_scattering": 13, "tunnelling_percent_of_conductivity": 4}, "structure": {"cell": {"a": 6.329, "b": 10.954, "c": 6.439, "beta": 108.27}, "sites": [["Al", "2a", 0, 0, 0], ["Ir", "2a", 0, 0.3335, 0], ["Br", "4c", 0.2211, 0.1674, 0.2335], ["Br", "4c", 0.2494, 0.3424, 0.7687], ["Br", "4c", 0.2482, 0.4908, 0.2311]], "relaxed_in": "r²SCAN+rVV10", "starting_structure": "a guess, made by putting other elements into another crystal's structure, and relaxing or resizing it with learned potentials"}, "ground_state": {"method": "r²SCAN+rVV10", "program": "dft", "energy_above_hull_meV_per_atom": 0, "magnetic_order": "none"}, "notes_on_the_results": {"notes": ["The direction of the lowest principal value lies 1° from the normal to a and b.", "The conductivity would be 17% higher without four-phonon scattering, and 7% lower in the relaxation-time approximation.", "Our own correction for the longest sound waves, which phono3py's mesh samples poorly, gives 8% of the conductivity.", "The grains' walls are taken to scatter every phonon. The conductivity in grains includes 0.08 W/(m K) of tunnelling, which was calculated again with the walls' scattering added to the modes' widths. The values by axis within one grain include tunnelling.", "Tunnelling isn't calculated again for the mean values without four-phonon scattering and with one isotope of each element, but is held at 0.08 W/(m K).", "By the fitted force constants, the lowest optical mode at Γ is 78 cm⁻¹, with 100% of its kinetic energy on Br (53% on Br2 and 45% on Br3); and the lowest mode of the waves that double the cell, at q = (0, 0, 1/2), is 19 cm⁻¹, moving the atoms mostly along b, with 68% of its kinetic energy on Br (23% on Br2 and 23% on Br3) and 28% on Ir. Under 40 cm⁻¹ the fit can be off by tens of cm⁻¹, and can hide a weak instability. A mode can be low because its atoms are heavy, so these shares needn't show which atom is held most loosely.", "A separate calculation of its harmonic spectrum, by frozen waves, found no imaginary mode at its own wavevectors."]}, "run_times": {"this_property": ["Drawing of randomly displaced supercells: 1 s on 4 vCPUs (AMD EPYC).", "r²SCAN+rVV10 single point, 168 runs: from 8 s (24 atoms, 4 k-points) to 34 s (40 atoms, 4 k-points) on 4 vCPUs (Intel Xeon), summing to 50 min.", "r²SCAN+rVV10 single point, 14 runs: from 6 s to 23 s (both of those: 32 atoms, 2×2×2 k-mesh) on 16 vCPUs (Intel Xeon), summing to 2.8 min.", "r²SCAN DFPT permittivity and Born charges with their ground state (8 atoms, 84 k-points, further k-points of its own for the field's response): 16 s on 16 vCPUs (Intel Xeon).", "phono3py and FourPhonon, phonon Boltzmann transport with three-phonon scattering and randomly sampled four-phonon processes, after a fit of force constants to given forces (8 atoms, 1,210 three-phonon q-points): 7.5 min on 16 vCPUs (AMD EPYC).", "Together these used 6.2 vCPU-hours."]}}